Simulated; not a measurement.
{"formula": "Cs3Ag2F9", "space_group": "P-3m1", "property": "Bader charges", "method": {"name": "r²SCAN, with Bader's analysis of the density", "program": "our DFT code", "known_error": "In our tests on over 100 crystals, our DFT code's and VASP's mean charges of an element differed by 0.01 e in the median, and by about 0.3 e at most, in perchlorates, where our DFT code's match a calculation with all the electrons."}, "notes": ["Sites are numbered by element in the order of the structure's list, and are given only where an element's atoms differ by 0.05 e or more.", "A Bader charge is not an oxidation state: in a salt it's usually smaller, and in an alloy it also counts how the atoms share the space.", "Our own script averages the atoms' charges, and gives any maximum of the density on a bond between two like atoms of a non-metal or metalloid to those atoms.", "The remaining notes are on the crystal's structure and ground state.", "r²SCAN can choose the wrong magnetic order, or give one to a crystal that really has none."], "caution": "The crystal's structure or ground state is in some doubt; see the notes after the results.", "structure": {"cell": {"a": 6.258, "c": 7.91}, "sites": [["Cs", "1a", 0, 0, 0], ["Cs", "2d", "1/3", "2/3", 0.3618], ["Ag", "2d", "1/3", "2/3", 0.8529], ["F", "3e", 0.5, 0, 0], ["F", "6i", 0.1811, 0.8189, 0.7032]], "relaxed_in": "r²SCAN", "starting_structure": "a calculated one from the Alexandria database"}, "values": {"mean_charges_e": {"Cs": 0.93, "Ag": 1.52, "F": -0.65}, "charges_of_unlike_sites_e": {"F1": -0.68, "F2": -0.63}, "mean_basin_volumes_Å3": {"Cs": 33.1, "Ag": 12.5, "F": 15.4}}, "ground_state": {"method": "r²SCAN", "program": "our DFT code", "energy_above_hull_meV_per_atom": 25, "magnetic_order": "antiferromagnetic"}, "notes_on_the_results": {"notes": ["The basins leave out 2% of the cell, where the density is under 0.001 electrons per bohr³.", "The remaining notes are on the crystal's structure and ground state.", "Without a U, the gap in r²SCAN of a compound with moments on an open d shell can be several times too narrow."]}, "run_times": {"this_property": ["Our DFT code, r²SCAN single point with Bader charges (14 atoms, 144 k-points, spin-polarised): 42 s on 4 vCPUs (AMD EPYC)."]}}